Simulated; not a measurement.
{"material": "amorphous SiO₂/largely crystalline HfO₂ with an oxide layer of 50% Ca and 50% V", "family": "dipole layers between amorphous silica and largely crystalline hafnia", "design": {"dopant": "V", "codopant": "Ca", "share": 50}, "added_cations_1e14_per_cm2": {"Ca": 3.63, "V": 3.63}, "method": "Learned potentials made this structure. NEP89 quenched the two films, and PET-MAD relaxed them, and then, with every mass set to 25 u, melted the middle of the stack at 5000 K, held it at 3200 K for 4.5 ps, cooled it to 1400 K in 9 ps and then to 100 K, and relaxed it. r²SCAN at 500 eV (PAW, Γ point, dipole correction) then relaxed it for up to 12 steps, towards 0.12 eV/Å. Atoms tagged 0 stayed where the potentials put them, and those tagged 2 moved as one body. The undoped stacks' and crystalline oxides' values were calculated beforehand in the DFT code, with the same PAW files. A threshold shift is the vacuum step of a blank, which is the same stack with a layer of HfO₂, less this stack's.", "check_against_measurements": "This method missed its check: for six elements, differences between mean shifts were 0.32 V off, where 0.25 was allowed and predicting no change gives 0.44. That supports a large change's direction, and not its size. The other quantities are unchecked. No measured shift was compared for Ca. No measured shift was compared for V.", "limits": "There is no silicon channel, gate metal or fixed charge, and the layer was put at the interface by hand. The potentials have no explicit long-range electrostatics. PET-MAD's energies favour large dipoles more than r²SCAN's do, so it probably exaggerates differences between layers. The slab's free faces can set its gap. The melt's height is fixed by an assumed volume for each oxide, which the added thickness mostly repeats.", "note": "This is one small glass. Its step scatters from glass to glass by 0.6 to 1.2 V, depending on the layer, so only the mean of many is a prediction. A state's shares are as the DFT code divides it among the atoms, and another division would give other shares.", "zero_of_the_shifts": "The blank only adds HfO₂ to HfO₂, which should shift nothing, yet its vacuum step lies 0.26 ± 0.05 V from that of the stack with no layer, for an unknown cause. So the zero of these shifts is unsure by about that much, and those from the blank were mostly more negative than the measured ones.", "threshold_shift_of_all_cells_V": {"mean": -0.454, "standard_error": 0.074, "cells": 126, "mean_from_the_stack_with_no_layer": -0.197}, "r2SCAN": {"vacuum_step_hafnia_less_silica_eV": -0.61, "slab_gap_eV": 1.111, "highest_filled_state_shares": {"O": 0.95, "Si": 0.0, "Hf": 0.05, "V": 0.0, "Ca": 0.0}, "lowest_empty_state_shares": {"O": 0.25, "Si": 0.0, "Hf": 0.02, "V": 0.73, "Ca": 0.0}, "threshold_shift_V": -0.62, "largest_force_left_eV_per_angstrom": 0.11, "dopants": {"Ca": {"effective_coordination_number": 5.0, "oxygen_bond_angstrom": 2.395, "share_of_its_oxygens_on_Si": 0.3, "share_of_its_oxygens_on_Hf": 0.7}, "V": {"effective_coordination_number": 4.12, "oxygen_bond_angstrom": 1.738, "share_of_its_oxygens_on_Si": 0.12, "share_of_its_oxygens_on_Hf": 0.69}}, "Si_O_Si_bridges": 43, "oxygens_on_one_Si": 10, "O_O_bonds": 0}, "structure_from_the_learned_potentials": {"cell_angstrom": [10.5, 10.5, 29.0], "elements": "O Si O O Si Si O O O O O Si O Si O Si O O Si O O O O Si Si O Si O Si O Si O O O Si Si O O Si O O O Si O Si O Si Si Si O O O Si Si O O O Si O O O O O O O Si O O O O O O O O O Hf Hf O O O O O O O O Hf O O O O O O O Hf O O O O O O Hf Hf O O O O Hf O Hf Hf O O O Hf Hf O O O O Hf O O O Hf O Hf O O O Hf Hf Hf O Hf O Hf O Hf Hf Hf Hf O O Hf O O V O V O O V O Ca O O O O Ca O O Ca V Ca O O", "tags": "1000001100100110001011011011110010101011100100010011000011100010000010102122111222221221122212122111122111111221111212211121222222222211112211111111111111111111111111", "positions_angstrom": [[8.36, 9.25, 9.461], [5.124, 1.172, 6.056], [5.323, 3.706, 8.394], [8.865, 1.651, 5.758], [7.66, 2.62, 6.277], [10.136, 1.412, 6.729], [8.91, 1.324, 12.669], [3.586, 2.549, 11.515], [8.237, 4.099, 6.025], [4.528, 6.225, 8.4], [2.06, 9.034, 12.742], [8.641, 9.618, 7.885], [7.549, 8.554, 5.034], [2.709, 4.814, 13.468], [1.975, 4.52, 12.04], [0.167, 6.698, 8.42], [8.772, 8.165, 7.183], [3.753, 8.69, 8.861], [2.884, 9.963, 9.206], [9.89, 0.076, 7.607], [9.523, 4.316, 9.982], [4.982, 0.561, 12.386], [0.75, 8.021, 7.623], [9.452, 5.788, 10.782], [1.204, 9.77, 11.634], [2.434, 0.303, 7.919], [7.464, 8.208, 10.376], [8.04, 6.697, 10.608], [2.503, 3.6, 10.832], [3.333, 4.47, 9.79], [5.025, 7.752, 8.444], [9.002, 6.321, 5.215], [5.92, 1.856, 10.166], [10.246, 2.674, 7.757], [9.941, 0.837, 11.529], [6.013, 2.256, 8.59], [10.027, 9.65, 11.625], [3.163, 4.462, 6.996], [10.264, 2.956, 9.424], [5.037, 5.81, 15.449], [3.774, 0.424, 10.101], [3.552, 1.296, 5.675], [1.809, 5.321, 6.694], [1.055, 0.918, 11.906], [9.44, 5.14, 6.243], [1.423, 5.681, 8.247], [2.34, 0.419, 6.309], [5.192, 6.112, 13.835], [8.935, 7.883, 5.575], [7.305, 10.165, 7.161], [1.641, 9.481, 10.114], [6.816, 0.434, 14.268], [4.047, 4.688, 8.388], [1.264, 8.144, 6.074], [5.156, 1.198, 7.693], [0.493, 4.634, 5.974], [6.075, 8.03, 9.607], [4.615, 1.372, 11.041], [9.592, 1.64, 10.171], [9.471, 5.82, 7.721], [0.996, 1.225, 5.904], [10.416, 8.448, 5.171], [9.736, 5.789, 12.324], [2.024, 6.709, 5.828], [6.22, 2.295, 5.565], [6.49, 9.203, 6.113], [7.465, 2.416, 7.882], [5.609, 8.139, 6.968], [10.425, 6.86, 9.977], [2.268, 9.375, 5.787], [1.298, 2.957, 9.959], [5.518, 10.246, 5.378], [4.437, 5.024, 23.916], [2.116, 5.14, 17.143], [6.921, 10.273, 22.149], [8.396, 3.273, 23.535], [6.007, 6.715, 19.435], [10.385, 7.458, 17.914], [1.887, 0.068, 18.949], [1.671, 3.27, 22.15], [4.439, 8.522, 23.913], [6.918, 3.274, 22.153], [9.644, 3.282, 21.948], [4.439, 1.523, 23.913], [5.843, 8.562, 20.246], [5.806, 5.024, 22.443], [4.397, 10.275, 21.956], [6.835, 6.237, 13.855], [2.32, 6.254, 14.128], [1.672, 6.77, 22.152], [1.997, 1.518, 23.963], [9.691, 1.525, 23.902], [6.015, 1.351, 20.28], [0.558, 5.02, 22.435], [3.856, 2.243, 18.879], [7.251, 8.524, 23.964], [1.996, 5.018, 23.965], [4.317, 10.121, 18.083], [3.675, 7.922, 16.296], [6.521, 8.46, 15.043], [8.523, 1.446, 17.456], [0.561, 8.519, 22.433], [4.393, 6.775, 21.958], [9.929, 2.798, 17.828], [6.677, 2.513, 17.412], [4.341, 4.986, 13.067], [10.021, 8.652, 16.457], [0.344, 1.65, 20.354], [5.734, 9.408, 13.321], [0.562, 1.519, 22.432], [7.252, 1.522, 23.963], [1.119, 8.668, 15.437], [5.093, 4.5, 17.754], [7.041, 10.152, 19.651], [9.643, 3.284, 19.823], [1.997, 8.521, 23.964], [9.146, 9.625, 14.581], [6.92, 6.773, 22.153], [1.674, 10.27, 22.147], [5.793, 3.17, 19.446], [8.578, 1.022, 19.444], [5.628, 4.979, 20.328], [9.69, 5.025, 23.909], [3.722, 6.057, 17.145], [9.692, 8.521, 23.904], [8.397, 6.771, 23.537], [4.392, 3.278, 21.958], [9.644, 6.774, 21.948], [7.25, 5.023, 23.966], [3.142, 3.269, 23.542], [8.398, 10.271, 23.533], [5.809, 1.522, 22.442], [9.647, 10.274, 21.948], [3.144, 10.269, 23.539], [0.693, 8.525, 20.327], [5.303, 9.16, 16.556], [4.303, 9.888, 14.815], [9.699, 6.991, 19.725], [3.143, 6.769, 23.542], [5.81, 8.523, 22.441], [10.345, 10.302, 19.661], [4.032, 6.974, 18.873], [10.492, 5.08, 20.144], [2.727, 8.169, 14.444], [6.241, 7.325, 17.254], [7.741, 3.523, 19.517], [3.14, 0.929, 18.1], [7.132, 8.796, 11.892], [7.078, 6.702, 15.721], [7.92, 6.399, 19.22], [8.691, 7.19, 15.635], [8.481, 0.634, 14.233], [6.944, 10.209, 17.622], [3.769, 1.718, 14.311], [7.397, 4.971, 16.169], [8.921, 1.722, 15.45], [5.421, 3.088, 15.134], [9.905, 10.359, 17.528], [3.18, 8.822, 19.985], [4.635, 7.606, 13.363], [2.456, 3.564, 14.444], [1.268, 3.342, 16.4], [6.082, 3.833, 16.426], [8.796, 7.523, 13.16], [8.681, 8.963, 19.781], [2.682, 1.446, 16.549]]}, "structure_after_r2SCAN": {"cell_angstrom": [10.5, 10.5, 29.0], "elements": "O Si O O Si Si O O O O O Si O Si O Si O O Si O O O O Si Si O Si O Si O Si O O O Si Si O O Si O O O Si O Si O Si Si Si O O O Si Si O O O Si O O O O O O O Si O O O O O O O O O Hf Hf O O O O O O O O Hf O O O O O O O Hf O O O O O O Hf Hf O O O O Hf O Hf Hf O O O Hf Hf O O O O Hf O O O Hf O Hf O O O Hf Hf Hf O Hf O Hf O Hf Hf Hf Hf O O Hf O O V O V O O V O Ca O O O O Ca O O Ca V Ca O O", "tags": "1000001100100110001011011011110010101011100100010011000011100010000010102122111222221221122212122111122111111221111212211121222222222211112211111111111111111111111111", "positions_angstrom": [[8.367, 9.261, 9.459], [5.124, 1.172, 6.056], [5.323, 3.706, 8.394], [8.865, 1.651, 5.758], [7.66, 2.62, 6.277], [10.136, 1.412, 6.729], [8.941, 1.386, 12.659], [3.57, 2.568, 11.49], [8.237, 4.099, 6.025], [4.528, 6.225, 8.4], [2.136, 9.179, 12.754], [8.641, 9.618, 7.885], [7.549, 8.554, 5.034], [2.72, 4.886, 13.409], [1.963, 4.571, 11.995], [0.167, 6.698, 8.42], [8.772, 8.165, 7.183], [3.753, 8.69, 8.861], [2.897, 9.972, 9.207], [9.89, 0.076, 7.607], [9.511, 4.324, 9.97], [4.983, 0.613, 12.386], [0.75, 8.021, 7.623], [9.46, 5.787, 10.783], [1.239, 9.847, 11.64], [2.434, 0.303, 7.919], [7.468, 8.225, 10.371], [8.067, 6.731, 10.631], [2.489, 3.621, 10.815], [3.33, 4.484, 9.782], [5.025, 7.752, 8.444], [9.002, 6.321, 5.215], [5.93, 1.871, 10.167], [10.246, 2.674, 7.757], [9.953, 0.877, 11.517], [6.013, 2.256, 8.59], [10.064, 9.699, 11.626], [3.163, 4.462, 6.996], [10.258, 2.968, 9.413], [5.074, 5.863, 15.384], [3.798, 0.434, 10.09], [3.552, 1.296, 5.675], [1.809, 5.321, 6.694], [1.065, 0.994, 11.884], [9.44, 5.14, 6.243], [1.423, 5.681, 8.247], [2.34, 0.419, 6.309], [5.208, 6.165, 13.768], [8.935, 7.883, 5.575], [7.305, 10.165, 7.161], [1.656, 9.512, 10.123], [6.842, 0.46, 14.25], [4.047, 4.688, 8.388], [1.264, 8.144, 6.074], [5.156, 1.198, 7.693], [0.493, 4.634, 5.974], [6.086, 8.013, 9.6], [4.617, 1.4, 11.034], [9.589, 1.649, 10.147], [9.471, 5.82, 7.721], [0.996, 1.225, 5.904], [10.416, 8.448, 5.171], [9.74, 5.763, 12.323], [2.024, 6.709, 5.828], [6.22, 2.295, 5.565], [6.49, 9.203, 6.113], [7.465, 2.416, 7.882], [5.609, 8.139, 6.968], [10.437, 6.854, 9.978], [2.268, 9.375, 5.787], [1.293, 2.976, 9.937], [5.518, 10.246, 5.378], [4.477, 5.066, 23.841], [2.104, 5.22, 17.103], [6.961, 10.315, 22.074], [8.436, 3.315, 23.46], [6.05, 6.758, 19.415], [10.396, 7.499, 17.851], [1.894, 0.13, 18.871], [1.711, 3.312, 22.075], [4.479, 8.564, 23.838], [6.958, 3.316, 22.078], [9.684, 3.324, 21.873], [4.479, 1.565, 23.838], [5.865, 8.616, 20.176], [5.846, 5.066, 22.368], [4.436, 10.317, 21.881], [6.85, 6.265, 13.782], [2.337, 6.331, 14.058], [1.711, 6.812, 22.077], [2.037, 1.56, 23.888], [9.731, 1.567, 23.827], [6.04, 1.393, 20.208], [0.598, 5.062, 22.36], [3.883, 2.264, 18.783], [7.291, 8.566, 23.889], [2.036, 5.06, 23.89], [4.277, 10.175, 17.938], [3.723, 7.939, 16.246], [6.557, 8.475, 14.986], [8.544, 1.506, 17.441], [0.601, 8.561, 22.357], [4.433, 6.817, 21.882], [9.97, 2.83, 17.77], [6.658, 2.5, 17.283], [4.345, 5.049, 12.995], [10.023, 8.686, 16.406], [0.379, 1.694, 20.277], [5.749, 9.45, 13.303], [0.601, 1.561, 22.357], [7.292, 1.564, 23.888], [1.139, 8.705, 15.413], [5.106, 4.508, 17.658], [7.087, 10.195, 19.642], [9.671, 3.321, 19.762], [2.037, 8.563, 23.888], [9.175, 9.657, 14.529], [6.96, 6.815, 22.078], [1.714, 10.312, 22.072], [5.807, 3.202, 19.384], [8.614, 1.054, 19.41], [5.684, 5.008, 20.253], [9.73, 5.067, 23.834], [3.745, 6.072, 17.096], [9.731, 8.563, 23.829], [8.437, 6.813, 23.461], [4.431, 3.32, 21.883], [9.684, 6.816, 21.872], [7.289, 5.065, 23.891], [3.182, 3.311, 23.467], [8.438, 10.313, 23.458], [5.848, 1.564, 22.366], [9.687, 10.316, 21.872], [3.184, 10.311, 23.464], [0.74, 8.556, 20.25], [5.353, 9.181, 16.519], [4.334, 9.924, 14.793], [9.718, 7.026, 19.664], [3.183, 6.811, 23.467], [5.849, 8.565, 22.366], [10.375, 10.335, 19.61], [4.095, 7.013, 18.801], [10.518, 5.116, 20.071], [2.761, 8.236, 14.441], [6.295, 7.331, 17.191], [7.762, 3.504, 19.353], [3.12, 0.987, 17.996], [7.14, 8.839, 11.869], [7.095, 6.7, 15.678], [7.95, 6.414, 19.142], [8.712, 7.194, 15.584], [8.506, 0.669, 14.209], [6.945, 10.211, 17.611], [3.705, 1.746, 14.272], [7.417, 4.969, 16.065], [8.949, 1.742, 15.428], [5.379, 3.133, 15.046], [9.884, 10.382, 17.484], [3.219, 8.871, 19.905], [4.656, 7.66, 13.312], [2.468, 3.64, 14.384], [1.212, 3.463, 16.3], [6.08, 3.836, 16.337], [8.78, 7.516, 13.127], [8.716, 8.981, 19.753], [2.632, 1.534, 16.459]]}, "run_times": ["melt and quench of 2 cells with the learned potential PET-MAD, 64 runs (166 atoms): 2,355 to 5,177 s each on 4 vCPUs (AMD EPYC, Intel Xeon).", "r²SCAN relaxation, 128 runs (166 atoms): 123 to 894 s each on 16 vCPUs (AMD EPYC, Intel Xeon).", "HSE06 single point, 4 runs (166 atoms): 862 to 1,132 s each on 16 vCPUs (Intel Xeon)."]}